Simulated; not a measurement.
{"formula": "InZrSe2", "space_group": "P-3m1", "property": "relaxed structure and formation energy", "method": {"name": "r²SCAN+rVV10", "program": "dft"}, "notes": ["A learned potential took the relaxation's first steps, and DFT finished it. No distortion of lower symmetry was looked for, except any that an order of spins or orbitals brings, so the crystal may be unstable against one.", "The hull is built from a list of measured and predicted phases of these elements, in the same method. Most of those were relaxed by a learned potential and then loosely by DFT, which in a few left the potential's cell as it was.", "In our tests the cohesive energies of 22 transition metals missed by 0.4 eV per atom on average, and a compound carries its elements' errors in proportion.", "The states at the Fermi level are averaged over about 0.1 eV.", "The formation energy is relative to fcc In, ω-Zr (lower in r²SCAN+rVV10 than its usual form) and trigonal Se.", "Our list of phases has no other structure of this formula, so none was compared."], "values": {"formation_energy_eV_per_atom": -1.133, "energy_above_hull_meV_per_atom": 45, "cohesive_energy_eV_per_atom": 4.64, "band_gap_eV": 0.0, "states_at_fermi_level_per_eV_per_atom": 0.37, "unenhanced_sommerfeld_coefficient_mJ_per_K2_per_mol_of_atoms": 0.88, "density_g_per_cm3": 6.05, "volume_Å3_per_atom": 24.98, "magnetic_order": "none", "dimensions_of_bonding": 3, "is_polar": false, "nearest_neighbours_Å": {"Zr–Se": 2.71, "In–Se": 3.31}, "neighbours": {"In": "6 Se at 3.31 Å and 6 In at 3.72 Å", "Zr": "6 Se at 2.71 Å and 6 Zr at 3.72 Å [ZrSe₆ octahedron, angles 87 to 93°]", "Se": "3 Zr at 2.71 Å and 3 In at 3.31 Å"}, "lowest_mixture_of_other_formulas": [{"formula": "ZrSe2", "space_group": "P-3m1", "share_of_atoms": 0.75, "formation_energy_eV_per_atom": -1.57, "structure_is_from": "the Materials Project"}, {"formula": "In", "share_of_atoms": 0.25}], "energy_above_that_mixture_meV_per_atom": 45}, "structure": {"cell": {"a": 3.721, "c": 8.333}, "sites": [["In", "1a", 0, 0, 0], ["Zr", "1b", 0, 0, 0.5], ["Se", "2d", "1/3", "2/3", 0.3026]], "relaxed_in": "r²SCAN+rVV10", "before_relaxation": {"source": "a calculated one from the Alexandria database", "space_group": "P-3m1", "cell": {"a": 3.743, "c": 8.441}, "sites": [["In", "1a", 0, 0, 0], ["Zr", "1b", 0, 0, 0.5], ["Se", "2d", "1/3", "2/3", 0.3027]]}}, "notes_on_the_results": {"notes": ["Through its 6 Se, In shares faces with 2 Zr, edges with 6 In, and corners with 12 Zr. Through its 6 Se, Zr shares faces with 2 In, edges with 6 Zr, and corners with 12 In.", "No lower state came from starting with parallel or opposed spins. The first, coarse run had moments, which died in the relaxation."], "on_the_method": {"known_error": "On compounds with a large volume per atom in our tests, it missed measured formation enthalpies by 0.06 eV per atom and volumes by 1.7% on average. Its competing phases and elements may have used any of our builds. Put on one zero, their energies agreed within 0.13 meV per atom in nine of ten, but about one magnetic run in fifty ended in another state."}}, "run_times": {"relaxation_and_ground_state": ["The learned potential PET-MAD, first guess at the structure, which DFT may not use (4 atoms): 10 s on 4 vCPUs (Intel Xeon).", "r²SCAN+rVV10 single point, 8 runs: from 6 s (4 atoms, 500 k-points, light settings) to 12 s (8 atoms, 225 k-points, spin-polarised, light settings) on 4 vCPUs (AMD EPYC), summing to 70 s.", "r²SCAN+rVV10 single point, 2 runs (8 atoms, spin-polarised, light settings): 8 s (250 k-points) and 9 s (288 k-points) on 16 vCPUs (AMD EPYC).", "r²SCAN+rVV10 relaxation, 3 runs (4 atoms): from 11 s (450 k-points, spin-polarised, 7 steps) to 16 s (2,592 k-points, 5 steps) on 16 vCPUs (AMD EPYC), summing to 40 s.", "r²SCAN+rVV10 single point with band energies (4 atoms, 540 k-points, bands at 240 k-points): 13 s on 4 vCPUs (AMD EPYC).", "Together these used 21 vCPU-minutes."]}}